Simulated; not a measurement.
{"formula": "KRhO2", "space_group": "R-3m", "property": "electric field gradients and quadrupole couplings", "method": {"name": "r²SCAN", "program": "dft", "known_error": "In our tests on 74 crystals, 83 quadrupole couplings of various elements lay typically 10% from the measured ones, and within 25% four times in five, though small ones can be far off."}, "notes": ["The gradients are for atoms at rest. Vzz is the tensor's principal value of largest size. A coupling is the size of eQVzz/h, for the isotope's tabulated quadrupole moment Q (Stone, IAEA, INDC(NDS)-0833, 2021).", "The remaining notes are on the crystal's structure and ground state.", "In our tests on compounds of Rh, Ir, Pd, Pt or Au with oxygen or a halogen, the gap in r²SCAN was typically 30 to 50% narrower than HSE06's, which may itself be too wide."], "caution": "The crystal's structure or ground state is in some doubt; see the notes after the results.", "values": {"sites": {"K": {"Vzz_1e21_V_per_m2": -5.2, "asymmetry": 0.0, "Vzz_axis": "along c", "isotope": "39K", "quadrupole_coupling_size_MHz": 7.59, "highest_NQR_line_MHz": 3.79}, "Rh": {"Vzz_1e21_V_per_m2": -1.74, "asymmetry": 0.0}, "O": {"Vzz_1e21_V_per_m2": -5.45, "asymmetry": 0.0, "isotope": "17O", "quadrupole_coupling_size_MHz": 3.37, "highest_NQR_line_MHz": 1.01}}}, "structure": {"cell": {"a": 3.194, "c": 17.071}, "sites": [["K", "3a", 0, 0, 0], ["Rh", "3b", 0, 0, 0.5], ["O", "6c", 0, 0, 0.2233]], "relaxed_in": "r²SCAN", "starting_structure": "a calculated one from the Alexandria database"}, "ground_state": {"method": "r²SCAN", "program": "dft", "energy_above_hull_meV_per_atom": 0, "magnetic_order": "none"}, "notes_on_the_results": {"notes": ["The remaining notes are on the crystal's structure and ground state.", "Learned potentials relaxed some other structures of this formula and put them higher, and DFT didn't calculate them, so one may still be lower."]}, "run_times": {"this_property": ["r²SCAN single point with electric field gradients (4 atoms, 864 k-points): 3 s on 4 vCPUs (AMD EPYC)."]}}